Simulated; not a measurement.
{"formula": "RbVO2(SO4)", "space_group": "P2_12_12_1", "property": "band gap", "method": {"name": "HSE06, without phonons or spin–orbit coupling, but for the values that name the coupling", "program": "dft", "known_error": "In our tests on 25 oxides of early transition metals to which it gave 2 to 4 eV, HSE06 missed the measured gap, mostly an edge of absorption, by 0.4 eV on average, and was usually too wide."}, "notes": ["Coordinates of k are in the reciprocal axes of the conventional cell."], "structure": {"cell": {"a": 5.52, "b": 8.927, "c": 10.956}, "sites": [["Rb", "4a", -0.0065, 0.1887, 0.3481], ["V", "4a", 0.0391, 0.1517, 0.9433], ["S", "4a", 0.0193, 0.5487, 0.7849], ["O", "4a", 0.047, 0.3891, 0.8029], ["O", "4a", 0.0335, 0.6387, 0.894], ["O", "4a", 0.0401, 0.9996, 0.0181], ["O", "4a", 0.1763, 0.7625, 0.4836], ["O", "4a", 0.2024, 0.6028, 0.6893], ["O", "4a", 0.2107, 0.0823, 0.7872]], "relaxed_in": "r²SCAN", "starting_structure": "a calculated one from the Materials Project"}, "values": {"band_gap_eV": 3.15, "gap_type": "direct", "valence_top_at": "Γ", "conduction_bottom_at": "Γ", "least_direct_gap_eV": 3.15, "band_gap_with_spin_orbit_eV": 3.15}, "ground_state": {"method": "r²SCAN", "program": "dft", "energy_above_hull_meV_per_atom": 0, "band_gap_eV": 1.95, "magnetic_order": "none"}, "notes_on_the_results": {"notes": ["The conduction bands are as low at the zone-boundary point k = (0, 0.5, 0.5), to within 0.01 eV.", "Spin–orbit coupling doesn't change the gap in r²SCAN on this structure, and so is taken not to change HSE06's."]}, "run_times": {"this_property": ["HSE06 single point with band energies (36 atoms, 24 k-points, bands at 5 k-points): 84 s on 32 vCPUs (AMD EPYC).", "r²SCAN+SOC single point with band energies (36 atoms, 24 k-points, with a search for the band edges over many further k-points): 4.0 min on 16 vCPUs (AMD EPYC).", "Together these used 1.8 vCPU-hours.", "Of these, the runs added for a study of the band edges with spin–orbit coupling (methods run: r²SCAN+SOC) used 63 vCPU-minutes.", "A calculation may also rest on runs that weren't added for it."]}}